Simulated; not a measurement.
{"step": "AlH2(dmap)* → AlH2* + dmap*", "abbreviations": {"dmap": "1-dimethylamino-2-propoxide, C5H12NO"}, "face": "NiAl(110)", "about": "Part of a network of reactions for the thermal atomic layer deposition of NiAl on itself. The slab was cut from the crystal at rev-vdW-DF2's lattice (a = 2.881 Å), and is 6.2 Å thick, with its lowest 50% of atoms held and Al and Ni outermost. In rev-vdW-DF2 it had the lowest surface energy of 8 endings of 5 low-index faces that aren't polar, each in its smallest cell, at chemical potentials midway between those of the film's equilibria with its two neighbouring solids. In rev-vdW-DF2's tests of this slab with Cl, CO and an adatom, a finer k-mesh than the energies' moved an energy of adsorption by up to 0.02 eV (1.2%), a wider cell (where the site was the same) by 0.01 eV (1.1%), and more held layers by 0.04 eV (2.9%), where the percentages are of those energies' mean size.", "method": "Plane-wave PAW DFT in our DFT code. rev-vdW-DF2 made the structures and vibrations, from starts that learned potentials proposed, and r²SCAN+rVV10, optB88-vdW and RPBE are single points on those structures. optB88-vdW is close kin to rev-vdW-DF2, so their agreement shows little, and RPBE has no dispersion, so it binds large fragments too weakly. A star marks what is adsorbed. Each fragment is alone in its cell on a clean face, where a film that grows is crowded and rough. Energies are electronic, with no zero-point energy unless they say so. The slab is Al32Ni32, with its lowest 32 atoms held, in a cell of 0.94 nm² by 25 Å, with a dipole correction. Its k-mesh is 2×2 shifted for structures and 3×3 for energies, which are extrapolated from a Gaussian smearing of 0.2 eV. Each energy had a search for lower electronic states. rev-vdW-DF2's also tested for a magnet, and the other methods have spin only where it found one. Wavenumbers are with the slab held still, so by the reduced mass the stretch of a bond to one of its atoms is too low, by up to about half where that atom is much the lighter. Reactants and products are each at their lowest found, and apart, from runs that aren't among those timed here. Free molecules and solids were relaxed in rev-vdW-DF2 too, in cells and meshes of their own, and each method has one cutoff for them and the slab. Atoms count as bonded within 1.22 times the sum of their covalent radii plus 0.1 Å, and hollows of different stacking aren't told apart.", "search": "The learned potential PET-MAD began 64 scans, and refined the lowest, which it also tried at 24 other places. Another learned potential climbed from 32 copies of the lowest tops. DFT tried 2 of the lowest paths, and a lower one may exist. Moves between sites and conformers are taken to be faster than the step. One calculator jumped between all these structures, which is the likely cause of any warning on its trajectory's energy.", "known_errors": ["Against 15 barriers of small molecules on Ru, Rh, Ir and NiAl, derived from measurements (three are those of functionals that match molecular beams, one of them RPBE), the mean absolute error was 0.41 eV (46% of the mean size) in rev-vdW-DF2, 0.50 (55%) in r²SCAN+rVV10, 0.35 (39%) in optB88-vdW and 0.16 (18%) in RPBE. On average rev-vdW-DF2 put the 7 from the gas 0.56 eV (77%) too low, the 5 splittings on the surface 0.29 eV (31%) too low and the 3 recombinations 0.28 eV (22%) too high. In rev-vdW-DF2, 29 differences between them of over 0.2 eV (0.87 on average) were 58% off, and 86% had the right sign. So rev-vdW-DF2 missed our pass mark (0.2 eV and 25%, with differences under 50% off and 85% right in sign). RPBE met it. Trends between faces are barely tested. No measured case had a halogen, a precursor or a large ligand, or was on Mo or a silicide.", "In all 26 whole reactions that were checked against tabulated enthalpies (of metal halides, carbonyls and RuO₄), all four methods put the way from the gaseous precursor to the film too far uphill, by a mean 1.6 to 1.9 eV a molecule (47% to 57% of the mean size). Their spread doesn't show this error, and how it's shared among the steps is unknown.", "A random 162 steps were searched again on PET-MAD alone, about three times as hard and from another seed. In rev-vdW-DF2 its top was over 0.1 eV lower (about 14% of a typical barrier) in 24, and that much higher in 11. Only 10 of the lower ones were converged saddles that lead to the products, and those were at most 0.5 eV lower.", "As a test of the program alone, VASP made r²SCAN+rVV10 single points on the same structures for 1099 steps of smaller fragments without spin. Its barriers differed from our DFT code's by a mean 0.004 eV (0.6% of their mean size), and by at most 0.03."], "outcome": "On the lowest proposed path DFT couldn't converge this step's saddle, so the barrier is only an estimate, which may be too high or too low. The top is no stationary point: DFT relaxed it with its reacting coordinates held where PET-MAD's path was highest, and with springs on any other bond within the adsorbate that was about to part. ", "reaction_energy_eV": {"rev-vdW-DF2": 0.77, "r²SCAN+rVV10": 0.79, "optB88-vdW": 0.78, "RPBE": 0.99, "range": "0.22 eV, 26% of their mean size (0.02 eV without RPBE)", "signs": "agree"}, "in_rev-vdW-DF2": {"apart": {"AlH2(dmap)*": "Al to 2 Al and 2 Ni; O to 1 Al; H to 1 Ni", "AlH2*": "Al to 2 Al and 2 Ni; H to 1 Ni", "dmap*": "O to 2 Al and 1 Ni; N to 1 Al"}, "at_the_top": {"bonds_to_the_slab_Å": {"Al1–Ni(s)": [2.34, 2.42], "Al1–Al(s)": [2.7, 2.88], "O8–Al(s)": [1.81], "H21–Ni(s)": [1.57]}, "own_bonds_Å": {"C2–C6": 1.52, "C6–O8": 1.45, "C6–C9": 1.53, "C9–N12": 1.46, "N12–C13": 1.46, "N12–C17": 1.46, "Al1–H21": 1.87, "Al1–H22": 1.59}, "bader_charge_e": -0.34, "bader_charges_e": {"Al1": 1.64, "C2": 0.01, "C6": 0.47, "O8": -1.29, "C9": 0.33, "N12": -0.96, "C13": 0.33, "C17": 0.32}, "work_function_eV": {"clean": 4.89, "with_it": 4.0}, "d_band_centre_of_the_bonded_atoms_when_clean_eV": -1.53, "largest_move_of_a_slab_atom_Å": 0.25, "wavenumbers_cm-1": "35i 44 61 77 113 131 147 160 168 211 228 267 272 291 298 302 334 399 406 416 460 490 505 548 830 848 872 898 911 1022 1027 1034 1072 1082 1098 1138 1169 1246 1268 1275 1309 1348 1357 1390 1404 1423 1425 1428 1433 1439 1441 1453 1567 1878 2813 2824 2834 2876 2926 2932 2951 2988 2996 3001 3013 3037"}}, "notes": ["No barrier was sought between the gas and its adsorbed state."], "run_times": ["a search for a fragment's poses with the learned potential PET-MAD (86 atoms): 1,056 s on 16 vCPUs (AMD EPYC).", "a search for a step's saddles with the learned potential PET-MAD (86 atoms): 4,962 s on 16 vCPUs (Intel Xeon).", "rev-vdW-DF2 search for a saddle and its ends in our DFT code, with the learned potential PET-MAD choosing the steps, 2 runs (86 atoms): 171 to 2,499 s each on 16 vCPUs (AMD EPYC).", "rev-vdW-DF2 relaxation of a slab in our DFT code (64 atoms): 23 s on 16 vCPUs (AMD EPYC).", "rev-vdW-DF2 single point on a slab in our DFT code, with a search for lower electronic states, 3 runs (64 to 86 atoms): 12 to 358 s each on 16 vCPUs (AMD EPYC).", "r²SCAN+rVV10 single point on a slab in our DFT code, with a search for lower electronic states, 2 runs (64 to 86 atoms): 68 to 171 s each on 16 vCPUs (AMD EPYC).", "optB88-vdW single point on a slab in our DFT code, with a search for lower electronic states, 2 runs (64 to 86 atoms): 25 to 47 s each on 16 vCPUs (AMD EPYC).", "RPBE single point on a slab in our DFT code, with a search for lower electronic states, 2 runs (64 to 86 atoms): 17 to 36 s each on 16 vCPUs (AMD EPYC).", "searches for saddles and their ends with a learned potential, and not DFT (86 atoms): 8 s on one shared H100.", "rev-vdW-DF2 force constants of an adsorbate by finite differences in our DFT code, 4 runs (86 atoms): 405 to 696 s each on 16 vCPUs (AMD EPYC)."]}